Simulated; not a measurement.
{"formula": "CaSi3", "space_group": "I4/mmm", "property": "Seebeck coefficient against doping and temperature", "of": {"carriers": "electrons"}, "method": {"name": "Boltzmann equation at a constant relaxation time, on HSE06's bands with spin–orbit coupling, as our own script fitted them to its levels and r²SCAN's", "program": "The DFT code and BoltzTraP2 26.3.1", "known_error": "In our tests on five undoped semimetals at 300 K, it had the wrong sign in two, and missed the measured coefficients by 8 to 79 μV/K, while it gave another, Fe₂VAl, a false gap of about 1 eV. In later tests with the DFT code on ScAs and WSi₂, whose bands overlap by over 1 eV, it had the right signs, and missed their small coefficients by up to 7 μV/K. Our only test on a doped crystal whose bands overlap by over 0.1 eV in r²SCAN was Cu₃SbSe₄, which is really a semiconductor, and there it missed measured coefficients by up to 370 μV/K."}, "notes": ["Each mass is that of one parabolic band with as many electrons and the same conductivity or Seebeck coefficient. Those are of the electrons alone, and count the undoped crystal's own among them.", "The values without an axis are for grains of all orientations side by side.", "While one sign of carrier conducts, the coefficient depends on how the relaxation time changes with energy, and not on its length. The second set of values has scattering in proportion to the density of states, which in doped crystals missed measurements by more, nearly always falling short, and sometimes had the wrong sign. Among undoped semimetals it had the measured sign in CoSi, NbP, NbAs, TaAs and ScAs, but on r²SCAN's bands not in Fe₂VAl.", "Doping only moves the Fermi level in the static crystal's bands, which is crude at 10²¹ per cm³. Phonon drag and polarons are left out, and whether the crystal can be so doped or so heated isn't calculated."], "caution": "Some of these results are doubtful; see the notes after them.", "structure": {"cell": {"a": 7.215, "c": 11.397}, "sites": [["Ca", "4d", 0, 0.5, 0.25], ["Ca", "4e", 0, 0, 0.177], ["Si", "8i", 0.3353, 0, 0], ["Si", "16m", 0.188, 0.188, 0.3959]], "relaxed_in": "r²SCAN", "starting_structure": "a calculated one from the Materials Project"}, "values": {"seebeck_coefficient_microvolt_per_K": null}, "ground_state": {"method": "r²SCAN", "program": "dft", "energy_above_hull_meV_per_atom": 163, "magnetic_order": "none"}, "notes_on_the_results": {"notes": ["The fit to HSE06's levels misses by more than our check allows. The interpolation misses further points by about 14 meV and puts a band edge 42 meV beyond every calculated level, which is more than our check allows. So the figures are only a guide, and aren't counted as this crystal's values.", "The bands are r²SCAN's, corrected by a fit to HSE06's own levels at 74 k-points. Near the edges the fit misses a point that is left out of it by about 46 meV, on average.", "The bands have an overlap of 1.78 eV, against an overlap of 1.51 eV in r²SCAN with spin–orbit coupling. A narrow gap or an overlap can change much with the method, and these results with it.", "Within 0.3 eV of their bottom, the conduction bands have minima at the zone-boundary point k = (0.5, 0.5, 0.5) (2 valleys) and at a point near k = (0.39, 0.37, 0.01) (4 valleys, 0.11 eV higher). Here k is in the reciprocal axes of the conventional cell. Valleys with a barrier of under 15 meV between them count as one.", "BoltzTraP2 interpolated the bands from 615 k-points that symmetry leaves distinct, and misses further points in and around the overlap by about 14 meV.", "If the real crystal has a gap, even HSE06 may leave it too narrow or closed, since the structure was relaxed without one, which can move the bonds that set it.", "The undoped crystal's own electrons and holes change the coefficient by 10 μV/K or more up to 10²¹ per cm³ at 300 K, up to 10²¹ at 600 K and up to 10²¹ at 900 K, and the second set's often at heavier doping and lower temperature too. Those values, of which some even have their sign reversed, hang on the overlap, and on giving electrons and holes the same relaxation time.", "The undoped values hang on the overlap, and the coefficient above all on the assumption that electrons and holes have the same relaxation time. At 900 K the two sets disagree even in its sign, so the bands alone don't settle it.", "The highest power factor is sought among the dopings of 10¹⁷ to 10²¹ per cm³ that give the coefficient the carriers' own sign, and leave the Fermi level within 0.5 eV of the overlap. At 900 K it is still rising at one of those limits. At 300 and 600 K there is no such doping. At 900 K its coefficient is under 100 μV/K in size, so the carriers' own conduction of heat would leave a poor thermoelectric."]}, "run_times": {"this_property": ["r²SCAN+SOC single point with band energies, 9 runs (16 atoms, 200 k-points): from 14 s (bands at 5 k-points) to 64 s (bands at 127 k-points) on 16 vCPUs (AMD EPYC), summing to 6.0 min.", "Gaussian-process model of a hybrid's correction to the bands, 5 runs: 1 to 3 s each on 4 vCPUs (AMD EPYC), summing to 10 s.", "HSE06+SOC single point with band energies, 4 runs (16 atoms, 16 k-points, light settings): from 81 s (bands at 16 k-points) to 1.7 min (bands at 21 k-points) on 16 vCPUs (AMD EPYC), summing to 6.0 min.", "BoltzTraP2, band interpolation and Boltzmann transport (16 atoms, 19 bands, 615 irreducible k-points): 9 s on 4 vCPUs (AMD EPYC).", "BoltzTraP2, band interpolation and search for valleys (16 atoms, 19 bands, 615 irreducible k-points): 7 s on 4 vCPUs (AMD EPYC).", "Together these used 3.2 vCPU-hours."]}}